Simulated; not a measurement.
{"formula": "Ca3Pd2Ge4", "space_group": "C2/m", "property": "Bader charges", "method": {"name": "r²SCAN, with Bader's analysis of the density", "program": "our DFT code", "known_error": "In our tests on over 100 crystals, our DFT code's and VASP's mean charges of an element differed by 0.01 e in the median, and by about 0.3 e at most, in perchlorates, where our DFT code's match a calculation with all the electrons."}, "notes": ["Sites are numbered by element in the order of the structure's list, and are given only where an element's atoms differ by 0.05 e or more.", "A Bader charge is not an oxidation state: in a salt it's usually smaller, and in an alloy it also counts how the atoms share the space.", "Our own script averages the atoms' charges, and gives any maximum of the density on a bond between two like atoms of a non-metal or metalloid to those atoms.", "Electrons between the atoms, as in an electride, count as an atom's unless the density has a maximum there."], "values": {"mean_charges_e": {"Ca": 1.39, "Pd": -0.86, "Ge": -0.62}, "charges_of_unlike_sites_e": {"Ge1": -0.43, "Ge2": -0.8}, "mean_basin_volumes_Å3": {"Ca": 14.0, "Pd": 23.6, "Ge": 25.1}}, "structure": {"cell": {"a": 10.608, "b": 4.395, "c": 8.462, "beta": 106.27}, "sites": [["Ca", "2a", 0, 0, 0], ["Ca", "4i", 0.3743, 0, 0.3073], ["Pd", "4i", 0.3277, 0, 0.6615], ["Ge", "4i", 0.1, 0, 0.4208], ["Ge", "4i", 0.2809, 0, 0.9326]], "relaxed_in": "r²SCAN", "starting_structure": "a calculated one from the Alexandria database"}, "ground_state": {"method": "r²SCAN", "program": "our DFT code", "energy_above_hull_meV_per_atom": 48, "magnetic_order": "none"}, "run_times": {"this_property": ["Our DFT code, r²SCAN single point with Bader charges (9 atoms, 480 k-points): 15 s on 16 vCPUs (AMD EPYC)."]}}